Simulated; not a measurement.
{"formula": "CoAsS", "space_group": "P2_13", "property": "Seebeck coefficient against doping and temperature", "of": {"carriers": "holes"}, "method": {"name": "Boltzmann equation at a constant relaxation time, on r²SCAN's bands with spin–orbit coupling", "program": "The DFT code and BoltzTraP2 26.3.1", "known_error": "In our only tests with gaps over 1 eV in r²SCAN, on three oxides and TiCoSb, whose gaps reach 2.2 eV, it fell short of all 14 measured coefficients, typically by a third."}, "notes": ["BoltzTraP2 interpolated the bands from 216 k-points that symmetry leaves distinct, and misses further points near the edges by about 2 meV.", "Each mass is that of one parabolic band with as many holes and the same conductivity or Seebeck coefficient. Those are of the holes alone, and count the undoped crystal's own among them.", "While one sign of carrier conducts, the coefficient depends on how the relaxation time changes with energy, and not on its length. The second set of values has scattering in proportion to the density of states, which in doped crystals missed measurements by more, nearly always falling short, and sometimes had the wrong sign.", "Doping only moves the Fermi level in the static crystal's bands, which is crude at 10²¹ per cm³. Phonon drag and polarons are left out, and whether the crystal can be so doped or so heated isn't calculated.", "The remaining notes are on the crystal's structure and ground state.", "A real form can lie above another if it is made at high pressure or temperature. DFT can also misrank two forms, as r²SCAN puts rutile above anatase, and hcp Co above bcc.", "The gap in r²SCAN is typically 20 to 30% too narrow, by our tests."], "caution": "Some of these results are doubtful; see the notes after them.", "structure": {"cell": {"a": 5.561}, "sites": [["Co", "4a", 0.0065, 0.0065, 0.0065], ["As", "4a", 0.3798, 0.3798, 0.3798], ["S", "4a", 0.6176, 0.6176, 0.6176]], "relaxed_in": "r²SCAN", "starting_structure": "a calculated one from the Materials Project"}, "values": {"net_doping_per_cm3": [1e+18, 1e+19, 1e+20, 1e+21], "seebeck_coefficient_microvolt_per_K": {"300 K": [602, 405, 222, 79], "600 K": [711, 513, 318, 141], "900 K": [503, 564, 374, 186]}, "seebeck_coefficient_with_scattering_by_density_of_states_microvolt_per_K": {"300 K": [511, 315, 138, 25], "600 K": [624, 426, 233, 67], "900 K": [552, 489, 296, 111]}, "conductivity_over_relaxation_time_1e18_per_ohm_m_s": {"300 K": [0.05, 0.5, 4.8, 39], "600 K": [0.037, 0.37, 3.6, 30], "900 K": [0.048, 0.27, 2.6, 22]}, "undoped_seebeck_coefficient_microvolt_per_K": {"600 K": 568, "900 K": 271}, "undoped_seebeck_coefficient_with_scattering_by_density_of_states_microvolt_per_K": {"600 K": 797, "900 K": 450}, "undoped_conductivity_over_relaxation_time_1e18_per_ohm_m_s": {"600 K": 0.00063, "900 K": 0.036}, "undoped_carriers_of_each_sign_per_cm3": {"600 K": 1.3e+16, "900 K": 9.5e+17}, "fermi_level_below_the_valence_band_top_eV": {"300 K": [-0.11, -0.05, 0.02, 0.13], "600 K": [-0.3, -0.18, -0.05, 0.09], "900 K": [-0.48, -0.33, -0.15, 0.04]}, "conductivity_mass_in_electron_masses": {"300 K": [0.56, 0.57, 0.59, 0.73], "600 K": [0.75, 0.76, 0.77, 0.94], "900 K": [1.1, 1.1, 1.1, 1.3]}, "seebeck_mass_in_electron_masses": {"300 K": [2.3, 2.3, 2.5, 2.8], "600 K": [2.7, 2.7, 2.7, 2.8], "900 K": [2.8, 2.8, 2.8, 2.8]}, "highest_power_factor_over_relaxation_time_1e10_W_per_m_K2_s": {"300 K": 30, "600 K": 61, "900 K": 77}, "doping_at_that_power_factor_per_cm3": {"300 K": 4e+20, "600 K": 7e+20, "900 K": 1e+21}, "seebeck_coefficient_at_that_power_factor_microvolt_per_K": {"300 K": 131, "600 K": 168, "900 K": 186}, "gap_of_these_bands_eV": 1.1}, "ground_state": {"method": "r²SCAN", "program": "dft", "energy_above_hull_meV_per_atom": 12, "magnetic_order": "none"}, "notes_on_the_results": {"notes": ["The undoped crystal's own electrons and holes change the coefficient by 10 μV/K or more up to 10¹⁸ per cm³ at 900 K, and the second set's often at heavier doping and lower temperature too. Those values hang on the gap, and on giving electrons and holes the same relaxation time. r²SCAN usually makes a gap too narrow. HSE06 gives these bands a gap of 1.72 eV.", "The bands have a gap of 1.10 eV, against a gap of 1.13 eV without spin–orbit coupling.", "Within 0.3 eV of their top, the valence bands have maxima at a point near k = (0.38, 0, 0.35) (12 valleys, in one spin–orbit branch), at a point near k = (0.38, 0, 0.36) (12 valleys, in one spin–orbit branch, 0.05 eV lower), at a point near k = (0.5, 0.01, 0.38) (6 valleys, 0.21 eV lower), at a point near k = (0.31, 0, 0) (6 valleys, in one spin–orbit branch, 0.24 eV lower) and further off at other points. Here k is in the reciprocal axes of the conventional cell. Valleys with a barrier of under 15 meV between them count as one. Where the coupling parts the spins, a valley that is named for a point may lie beside it.", "The undoped values hang on the gap, and the coefficient above all on the assumption that electrons and holes have the same relaxation time. At 600 K they hold only for a perfect crystal, since a real one's defects can outnumber so few carriers. At 600 K the coefficient can be tens of μV/K off, since the sums count no state over 18 kT from the Fermi level. At 300 K the gap is too wide for the sums to give them.", "The highest power factor is sought among the dopings of 10¹⁷ to 10²¹ per cm³ that give the coefficient the carriers' own sign, and leave the Fermi level within 0.5 eV of the gap. At 900 K it is still rising at one of those limits.", "The remaining notes are on the crystal's structure and ground state.", "The crystal lies 12 meV per atom above another structure of this formula, one from the Materials Project in space group Pmn2_1."]}, "run_times": {"this_property": ["r²SCAN+SOC single point with band energies, 3 runs (12 atoms, 54 k-points): from 12 s (bands at 22 k-points) to 47 s (bands at 130 k-points) on 16 vCPUs (AMD EPYC), summing to 99 s.", "BoltzTraP2, band interpolation and Boltzmann transport (12 atoms, 32 bands, 216 irreducible k-points): 14 s on 4 vCPUs (AMD EPYC).", "BoltzTraP2, band interpolation and search for valleys (12 atoms, 32 bands, 216 irreducible k-points): 5 s on 4 vCPUs (AMD EPYC).", "Together these used 28 vCPU-minutes."]}}